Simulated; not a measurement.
{"formula": "Cr3Si4", "space_group": "I4/mmm", "property": "orbital make-up of the electronic states", "method": {"name": "r²SCAN, with Löwdin's projections of the states", "program": "our DFT code", "known_error": "In our tests on 61 crystals, our DFT code and VASP agreed within 0.05 eV on a centre and 1 point on a share nine times in ten, but another choice of orbitals often changes a share by 10 to 60% of itself, and typically moves a centre by 0.1 eV, or by 0.3 for an early metal's d and 0.7 for a metal's p."}, "notes": ["Our DFT code projects the states on free atoms' orbitals, made orthogonal by Löwdin's method, and our own script averages over energy, so counts and shares are approximate.", "A shell's centre is the mean energy of the middle 80% of its filled states, over all its element's atoms, and its marks are the means around their 10% and 90% points. Its count includes its share of the bonds, so a formally empty shell has one too.", "Energies are from the Fermi level, and states are counted down to −17 eV. A shell may have gaps between its marks, so its centre is a mean and needn't be a level. Weight in a distant band can pull a mark far out, and the centre too.", "Densities of states are of both spins, and are converged to about 5%, except beside narrow peaks and in dips. Those at the Fermi level are averaged over about 0.1 eV, so beside a steep edge they take in its tail.", "The rest of the states lies in shells that aren't named, such as most elements' outer s, or in no orbital, as between the atoms. Most metals' empty p shells aren't projected on, so their neighbours' counts and shares take in part of that weight.", "The remaining notes are on the crystal's structure and ground state.", "r²SCAN puts the magnetic metals Cr, Fe and Co too low in energy beside many of their compounds, so one that has been made can seem unstable, most of all where that element is among its competing phases."], "structure": {"cell": {"a": 3.023, "c": 17.748}, "sites": [["Cr", "2a", 0, 0, 0], ["Cr", "4e", 0, 0, 0.2906], ["Si", "4e", 0, 0, 0.1448], ["Si", "4e", 0, 0, 0.4312]], "relaxed_in": "r²SCAN", "starting_structure": "a calculated one from the Alexandria database"}, "values": {"filled_shells": {"Cr 3d": {"electrons_per_atom": 5.5, "centre_eV": -2.31, "lower_mark_eV": -5.7, "upper_mark_eV": -0.7}, "Si 3p": {"electrons_per_atom": 2.7, "centre_eV": -5.08, "lower_mark_eV": -10.5, "upper_mark_eV": -1.8}}, "states_at_the_fermi_level_per_eV_per_atom": 0.36, "mean_states_per_eV_per_atom_in_ranges_from_the_fermi_level": {"−1.5 to 0 eV": 0.48, "−0.3 to 0 eV": 0.34, "0 to 0.3 eV": 0.37, "0 to 1.5 eV": 0.73}, "shares_at_the_fermi_level_percent": {"Cr 3d": 89, "Si 3p": 7, "the rest": 4}, "states_at_the_fermi_level_per_eV_per_atom_of_its_element": {"Cr 3d": 0.75, "Si 3p": 0.047}}, "ground_state": {"method": "r²SCAN", "program": "our DFT code", "energy_above_hull_meV_per_atom": 64, "magnetic_order": "none"}, "notes_on_the_results": {"notes": ["Within 1.5 eV of the Fermi level the density of states, per eV and atom and averaged over about 0.1 eV, is highest (1.89) at +1.40 eV. Within 1.5 eV of the Fermi level it is lowest (0.26) at −0.35 eV."]}, "run_times": {"this_property": ["Our DFT code, r²SCAN single point with density of states (7 atoms, 12×12×12 k-mesh, 22×22×22 k-mesh for the density of states): 17 s on 16 vCPUs (AMD EPYC)."]}}